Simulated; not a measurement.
{"formula": "ZnGeP2", "space_group": "I-42d", "property": "an insulator's quasiparticle gap, as photoemission measures it", "method": {"name": "G₀W₀, starting from the crystal as relaxed in r²SCAN", "program": "dft", "settings": {"start": "PBE"}, "as_run": ["G₀W₀ from PBE, by the DFT code, on the structure that r²SCAN relaxed in the DFT code, with the screening's full dependence on frequency and without spin–orbit coupling or phonons."], "by_quantity": ["band gap, least direct gap: G₀W₀ from PBE"], "in_general": "One step of many-body perturbation theory corrects a starting functional's band edges for screened exchange and correlation. Excitons, phonons and spin–orbit coupling, which usually lower absorption edges, are left out. Started from r²SCAN it averaged 0.1 eV above 24 simple solids' measured gaps, and started from HSE06 0.3, scattering by 0.2. From r²SCAN, shallow filled d levels left gaps too narrow, by 1.4 eV in CuCl and 0.5 in ZnO, probably partly because our basis is incomplete. The DFT code calculates the quasiparticle levels. Our own scripts extrapolate them in plane waves and k-points, interpolate the corrections onto the crystal's denser bands, and for heavy atoms may estimate spin–orbit coupling from its effect in r²SCAN.", "caveats": ["One step of GW depends on its start. From PBE it usually leaves gaps too narrow, most with shallow filled d levels, or where it more than doubles PBE's gap."]}, "notes": ["G₀W₀ from PBE, by the DFT code, on the structure that r²SCAN relaxed in the DFT code, with the screening's full dependence on frequency and without spin–orbit coupling or phonons."], "caution": "Some of these results are doubtful; see the notes after them.", "structure": {"cell": {"a": 5.447, "c": 10.73}, "sites": [["Zn", "4a", 0, 0, 0], ["Ge", "4b", 0, 0, 0.5], ["P", "8d", 0.2542, 0.25, 0.125]], "relaxed_in": "r²SCAN", "starting_structure": "a measured one from the Crystallography Open Database"}, "values": {"band_gap_by_G₀W₀_from_PBE_in_eV": 1.85, "least_direct_gap_by_G₀W₀_from_PBE_in_eV": 1.97, "excess_of_the_least_direct_gap_over_the_band_gap_by_G₀W₀_from_PBE_in_eV": 0.12}, "notes_on_the_results": {"notes": ["Band gap by G₀W₀: 1.85 eV, indirect, from Γ to a point near k = (0.14, 0, 1). The least direct gap is 1.97 eV, at Γ. Here k is in the reciprocal axes of the conventional cell.", "In PBE, G₀W₀'s two edge states lie 1.21 eV apart. With bare exact exchange in place of PBE's exchange and correlation they would lie 6.6 eV apart, so screening takes back 4.8 eV. The quasiparticles' weights Z are 0.76 at the top and 0.78 at the bottom.", "Convergence: 108 k-points, with the screening and the empty bands cut off at 100 eV, give an unconverged 1.76 eV. Extrapolating the mesh, from 32 and 108 points, changes that by +0.02 eV. Extrapolating the basis, by runs with harder PAW files and cutoffs of up to 260 eV on a coarser mesh, and by a remainder that is fitted to higher cutoffs in small cells, changes it by +0.08 eV. An edge lies between the mesh's points, where the correction is interpolated. The numerical error is about ±0.06 eV, mostly from the basis.", "Spin–orbit coupling changes r²SCAN's gap by under 0.02 eV."], "on_the_method": {"caveats": ["An edge lies between the mesh's points, where the correction is interpolated. The numerical error is about ±0.06 eV, mostly from the basis."], "uncertainty_of_the_calculation": {"band gap": "0.06 eV"}}}, "run_times": {"this_calculation": ["G₀W₀@PBE quasiparticle energies with their ground state, 5 runs (8 atoms): from 10 s (4 k-points, 397 bands, 100 eV screening cutoff) to 4.0 min (4 k-points, 1,559 bands, 260 eV screening cutoff) on 4 vCPUs (AMD EPYC), summing to 7.2 min.", "G₀W₀@PBE quasiparticle energies with their ground state (8 atoms, 108 k-points, 397 bands, 100 eV screening cutoff): 5.3 min on 16 vCPUs (AMD EPYC).", "r²SCAN single point with band energies, 2 runs (8 atoms, 75 k-points): 5 s (bands at 22 k-points) and 5 s (bands at 2 k-points) on 4 vCPUs (Intel Xeon).", "r²SCAN+SOC single point with band energies (8 atoms, 75 k-points, with a search for the band edges over many further k-points): 5 s on one H100 GPU.", "Together these used 1.9 vCPU-hours and 5 s of an H100."]}}